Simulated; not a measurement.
{"formula": "Fe5Pt3", "space_group": "Cmmm", "property": "electric field gradients and quadrupole couplings", "method": {"name": "r²SCAN", "program": "dft", "known_error": "These runs use the DFT code's usual PAW data, as the ground state did."}, "notes": ["The gradients are for atoms at rest. Vzz is the tensor's principal value of largest size. A site's number counts its element's sites in the structure's order.", "Spin–orbit coupling is left out, which can move the gradients at and beside Pt. In our tests it moved some heavy elements' by next to nothing, and Bi's in Bi₂Se₃ by over half.", "The gradients are those of the magnetic state, whose order, uneven filling of the orbitals or slight distortion can give a site a gradient or an asymmetry that the structure's symmetry forbids. Where it makes a site's atoms differ, the largest is given.", "The remaining notes are on the crystal's structure and ground state.", "r²SCAN puts the magnetic metals Cr, Fe and Co too low in energy beside many of their compounds, so one that has been made can seem unstable, most of all where that element is among its competing phases.", "r²SCAN can give a metal moments that are too large, or that the real one lacks, and can choose the wrong order."], "caution": "Some of these results are doubtful; see the notes after them.", "structure": {"cell": {"a": 7.597, "b": 7.423, "c": 3.85}, "sites": [["Fe", "2a", 0, 0, 0], ["Fe", "4e", 0.25, 0.25, 0], ["Fe", "4h", 0.2601, 0, 0.5], ["Pt", "2b", 0.5, 0, 0], ["Pt", "4j", 0, 0.2362, 0.5]], "relaxed_in": "r²SCAN", "starting_structure": "a calculated one from the Alexandria database"}, "values": {"sites": {"Fe1": {"Vzz_1e21_V_per_m2": -1.29, "asymmetry": 0.75}, "Fe2": {"Vzz_1e21_V_per_m2": -1.79, "asymmetry": 0.81}, "Fe3": {"Vzz_1e21_V_per_m2": 2.46, "asymmetry": 0.21}, "Pt1": {"Vzz_1e21_V_per_m2": 5.32, "asymmetry": 0.71, "Vzz_axis": "along a"}, "Pt2": {"Vzz_1e21_V_per_m2": 3.75, "asymmetry": 0.21, "Vzz_axis": "along a"}}}, "ground_state": {"method": "r²SCAN", "program": "dft", "energy_above_hull_meV_per_atom": 32, "magnetic_order": "ferromagnetic"}, "notes_on_the_results": {"notes": ["By Löwdin's projections in the DFT code, Pt1's d orbitals hold 9.07 electrons, and dxy + dx²−y² − (dxz + dyz)/2 − dz² is −0.02, with z along the axis of Vzz; Pt2's d orbitals hold 9.07 electrons, and dxy + dx²−y² − (dxz + dyz)/2 − dz² is −0.01, with z along the axis of Vzz. These counts move charge from anions to cations, so they compare only between sites with like neighbours, and to about 0.03 electron. A positive imbalance makes Vzz more positive, but uneven p orbitals, which aren't counted, often outweigh it.", "The gradient at Pt1 and Pt2 is what is left of large parts that cancel.", "At Fe1, Fe2 and Fe3, a coarser mesh of k-points may change the gradient by up to a quarter, or by 0.04 × 10²¹ V/m² where it is small.", "We haven't compared a gradient at Pt1 and Pt2 with measurement, so the known error doesn't cover it.", "Where the asymmetry is near 1, Vzz's sign and axis say little."]}, "run_times": {"this_property": ["r²SCAN single point with electric field gradients (8 atoms, 3,584 k-points, spin-polarised): 3.3 min on 16 vCPUs (Intel Xeon).", "r²SCAN single point with electric field gradients on a coarser k-mesh as a check (8 atoms, 1,728 k-points, spin-polarised): 51 s on 16 vCPUs (Intel Xeon).", "r²SCAN single point (8 atoms, 800 k-points, spin-polarised): 36 s on 16 vCPUs (AMD EPYC).", "Together these used 76 vCPU-minutes."]}}